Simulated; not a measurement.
{"material": "Lu₃Si₅ on c-BN(001)", "family": "contacts to nitride semiconductors", "design": {"semiconductor": "c-BN", "face": "(001)", "contact": "Lu3Si5"}, "name": "Lu₃Si₅ on c-BN(001)", "semiconductor": "c-BN", "semiconductor_face": "(001)", "contact": "Lu3Si5", "contact_structure": "AlB₂ type with ordered vacancies", "contact_space_group": "P-62m", "spin": "none, so any magnetic order is left out", "terminating_element": null, "segregated_element": null, "method": "Periodic cells of alternating semiconductor and contact, each with two interfaces and its own orientation of the contact, which takes the strain. The learned potential PET-MAD chose each cell's endings and arrangement. Our DFT code then relaxed all but the semiconductor's middle in r²SCAN (PAW, 480 eV). A barrier joins r²SCAN's Fermi level to the bulk's HSE06 band edges through the electrostatic potential in that middle, with spin–orbit coupling in the valence edge. It and the interface energy are means of the cell's two interfaces. The interface energy is against the bulk semiconductor and the strained contact, whose strain energy is the learned potential's, at the chemical potentials given, which are in the middle of any range that is left free, and against the pure element for any added atoms. That with no reservoir has each cell at the potentials that favour it least, of those that the two crystals allow. A relaxation has settled once its forces are under 0.12 eV/Å and the next step promises under 0.03 eV, or once they are under 0.35 eV/Å and two steps have gained under 0.03 eV.", "check_against_measurements": {"summary": "This method failed its comparison with measurements on such contacts. Against published electron barriers of 13 contacts on GaN and AlN, it was 1.16 eV off (root mean square), though studies of n-type and p-type layers differ by more than that among themselves. Within one study, the difference between two contacts was 1.00 eV off, which is worse than the 0.42 eV of predicting none. AlGaN₂, BN, most compounds and interface energies are unchecked. That comparison came before the search was made to favour stoichiometric faces, and a rerun of most of its cases was still worse than predicting none. The calculated gaps of GaN and AlN are 3.15 and 5.61 eV, against a measured 3.43 (Liu et al., MRS Proceedings) and 6.02 (Physical Review B 82, 075208, 2010). So these values are this method's, and aren't known to be a real contact's.", "properties": {}}, "known_limit": "Where our DFT code holds a lanthanide's 4f shell in the core, it uses pslibrary's PAW files with an added f projector. That projector was set by agreement with VASP, so a repeat in VASP isn't wholly independent.", "notes": ["with one cell, the barrier is that of the arrangement found, and another search could give a different one", "the 4f electrons of Lu are held in the core, as for a trivalent atom", "every interface is clean and at 0 K; the search lets the outer 3 to 4 Å of each crystal mix, which for a reactive metal can take up most or all of the contact, as that may be only 11 Å thick", "the search is short and can miss the lowest arrangement, and the barriers have no image lowering or band bending", "the k-mesh is shifted to leave out the zone's centre, so states at a band's very edge aren't sampled; a negative barrier means that the Fermi level lies in the band, and its size is rough", "VASP supplied the band edges' small steps from the k-mesh to the true extrema, and the spin–orbit shift", "in choosing the cells, any more or less N than a stoichiometric face has was priced at whichever end of the semiconductor's range of chemical potentials favours it least"], "caution": "Some of these results are doubtful; see the notes after them.", "electron_barrier_eV": 3.37, "hole_barrier_eV": 2.41, "hse06_band_gap_eV": 5.78, "interface_energy_J_per_m2": 2.92, "interface_energy_with_no_reservoir_J_per_m2": 3.36, "values_are": "means over the cells", "cells_without_a_result": 0, "barrier_standard_error_eV": 0.39, "barrier_standard_error_is": "from the difference between a cell's two interfaces", "chemical_potentials_against_the_elements_eV": {"B": -1.32, "N": -1.32, "Lu": -0.87, "Si": -0.52}, "cells": [{"contact_face": "(10-10)", "contact_strains_percent": [6.4, -6.2], "area_angstrom2": 52.2, "formula": "B76Lu18N77Si27", "electron_barrier_eV": 3.37, "hole_barrier_eV": 2.41, "interface_energy_J_per_m2": 2.92, "rough_electron_barriers_at_the_semiconductors_upper_and_lower_faces_from_the_field_in_its_middle_eV": [3.77, 2.98], "k_mesh": [4, 4, 1], "largest_force_eV_per_angstrom": 0.196, "relaxation_settled": false, "thickest_mixed_layer_angstrom": 0.9, "contact_atoms": 45, "contact_atoms_over_3.6_angstrom_from_the_semiconductors": 27, "structure_from_the_learned_potential": {"lattice_angstrom": [[-5.11, 5.11, 0.0], [-2.555, -7.665, 0.0], [-0.798, 2.078, 34.175]], "species": ["Si", "Si", "Si", "Lu", "Si", "Lu", "Lu", "Lu", "Si", "Si", "N", "N", "N", "N", "B", "B", "B", "B", "B", "B", "B", "B", "N", "N", "N", "N", "N", "N", "N", "N", "B", "B", "B", "B", "B", "B", "B", "B", "N", "N", "N", "N", "N", "N", "N", "N", "B", "B", "B", "B", "B", "B", "B", "B", "N", "N", "N", "N", "N", "N", "N", "N", "B", "B", "B", "B", "B", "B", "B", "B", "N", "N", "N", "N", "N", "N", "N", "N", "B", "B", "B", "B", "B", "B", "B", "B", "N", "N", "N", "N", "N", "N", "N", "N", "B", "B", "B", "B", "B", "B", "B", "B", "N", "N", "N", "N", "N", "N", "N", "N", "B", "B", "B", "B", "B", "B", "B", "B", "N", "N", "N", "N", "N", "N", "N", "N", "B", "B", "B", "B", "B", "B", "B", "B", "N", "N", "N", "N", "N", "N", "N", "N", "B", "B", "B", "B", "B", "B", "B", "B", "N", "N", "N", "N", "N", "N", "N", "N", "B", "B", "B", "B", "Si", "Lu", "Lu", "N", "Si", "Si", "Si", "Si", "Lu", "Lu", "Lu", "Lu", "Si", "Si", "Si", "Si", "Lu", "Lu", "Si", "Si", "Si", "Si", "Si", "Si", "Lu", "Lu", "Lu", "Lu", "Si", "Si", "Si", "Si", "Lu", "Lu", "Si", "Si"], "cartesian_positions_angstrom": [[-3.776, 4.093, -13.56], [-5.08, 0.274, -13.443], [-4.084, -4.092, -13.098], [-2.659, -6.445, -13.181], [-2.824, -0.446, -12.844], [-1.627, -3.255, -11.783], [-3.452, 2.205, -11.428], [-5.039, -1.96, -11.298], [-2.633, -0.691, -10.409], [-2.378, -5.864, -10.402], [-5.121, 1.407, -10.002], [-2.536, -4.029, -9.924], [-5.192, -3.811, -9.972], [-2.637, 0.997, -9.847], [-6.354, 1.283, -9.1], [-3.842, -3.878, -9.107], [-1.353, 1.255, -9.079], [-3.919, 1.244, -9.057], [-6.026, -1.242, -8.976], [-4.183, -1.263, -8.931], [-1.417, -1.272, -8.897], [-6.103, -3.816, -8.872], [-1.281, -2.533, -8.145], [-3.866, -5.13, -8.133], [-3.843, -2.583, -8.123], [-1.233, -0.018, -8.132], [-3.844, 2.568, -8.128], [-6.371, -2.563, -8.112], [-6.338, 0.031, -8.088], [-3.892, 0.02, -8.056], [-2.553, -5.121, -7.245], [-2.579, -2.559, -7.216], [-5.102, 2.573, -7.205], [-7.647, -2.552, -7.205], [-2.587, 0.0, -7.194], [-5.097, -5.125, -7.198], [-5.082, -2.569, -7.164], [-5.124, 0.026, -7.152], [-2.564, -1.278, -6.325], [-2.557, -6.387, -6.325], [-2.553, -3.839, -6.332], [-5.106, 3.837, -6.316], [-2.561, 1.273, -6.318], [-5.098, -3.846, -6.296], [-5.108, -1.279, -6.294], [-5.115, 1.306, -6.293], [-1.281, -1.276, -5.412], [-3.832, -6.389, -5.413], [-6.386, -3.834, -5.404], [-1.283, -3.824, -5.405], [-3.818, -3.838, -5.405], [-3.832, -1.27, -5.396], [-6.389, -1.277, -5.407], [-3.835, 1.285, -5.401], [-1.278, 0.0, -4.516], [-6.387, 0.002, -4.511], [-1.283, -2.55, -4.51], [-6.39, -2.557, -4.51], [-3.834, 0.01, -4.505], [-3.83, -2.555, -4.513], [-3.831, -5.112, -4.509], [-3.826, 2.558, -4.51], [-2.55, -5.11, -3.61], [-2.556, -2.554, -3.608], [-2.553, 0.001, -3.609], [-5.108, -2.556, -3.608], [-5.111, 0.001, -3.608], [-5.108, 2.556, -3.611], [-0.001, -0.001, -3.609], [-5.111, -5.11, -3.604], [-2.555, -3.832, -2.71], [-2.555, -1.278, -2.71], [-2.555, 1.278, -2.71], [-5.11, -1.278, -2.71], [-5.11, 1.278, -2.71], [-5.11, 3.832, -2.71], [-2.555, -6.387, -2.71], [-5.11, -3.832, -2.71], [-6.387, -1.278, -1.807], [-1.278, -3.832, -1.807], [-1.278, -1.278, -1.807], [-3.832, -3.832, -1.807], [-3.832, -1.278, -1.807], [-3.832, 1.278, -1.807], [-6.387, -3.832, -1.807], [-1.278, 1.278, -1.807], [-6.387, 0.0, -0.903], [-1.278, -2.555, -0.903], [-1.278, 0.0, -0.903], [-3.832, -2.555, -0.903], [-3.832, 0.0, -0.903], [-3.832, 2.555, -0.903], [-6.387, -2.555, -0.903], [-3.832, -5.11, -0.903], [-5.11, -2.555, 0.0], [-5.11, 0.0, 0.0], [-5.11, 2.555, 0.0], [-2.555, -5.11, 0.0], [-2.555, -2.555, 0.0], [-2.555, 0.0, 0.0], [-5.11, -5.11, 0.0], [0.0, 0.0, 0.0], [-5.11, -1.278, 0.903], [-5.11, 1.278, 0.903], [-5.11, 3.832, 0.903], [-2.555, -3.832, 0.903], [-2.555, -1.278, 0.903], [-2.555, 1.278, 0.903], [-5.11, -3.832, 0.903], [-2.555, -6.387, 0.903], [-3.832, -3.832, 1.807], [-3.832, -1.278, 1.807], [-3.832, 1.278, 1.807], [-6.387, -1.278, 1.807], [-1.278, -3.832, 1.807], [-1.278, -1.278, 1.807], [-1.278, 1.278, 1.807], [-6.387, -3.832, 1.807], [-3.832, -2.555, 2.71], [-3.832, 0.0, 2.71], [-3.832, 2.555, 2.71], [-6.387, 0.0, 2.71], [-1.278, -2.555, 2.71], [-1.278, 0.0, 2.71], [-3.832, -5.11, 2.71], [-6.387, -2.555, 2.71], [-2.556, -5.109, 3.619], [-2.557, -2.549, 3.6], [-2.557, 0.0, 3.611], [-5.103, -2.544, 3.593], [-5.106, 0.011, 3.626], [-5.11, 2.544, 3.614], [-0.01, -0.004, 3.604], [-2.546, 2.536, 3.591], [-5.092, -3.838, 4.475], [-5.116, 3.827, 4.497], [-2.547, -3.813, 4.5], [-2.575, -1.286, 4.509], [-5.119, -1.266, 4.506], [-2.551, 1.276, 4.51], [-2.56, -6.406, 4.513], [-5.107, 1.282, 4.536], [-6.383, -3.829, 5.341], [-3.798, -3.821, 5.361], [-1.296, -1.31, 5.407], [-3.864, -1.25, 5.415], [-6.396, -1.28, 5.425], [-1.284, 1.225, 5.425], [-6.382, 1.294, 5.448], [-3.816, 1.282, 5.451], [-6.334, -2.558, 6.267], [-3.743, 2.579, 6.278], [-6.463, 0.011, 6.281], [-3.884, -2.541, 6.302], [-1.317, -0.026, 6.332], [-1.278, -2.539, 6.34], [-3.786, 0.009, 6.358], [-3.826, -5.114, 6.356], [-5.142, -2.937, 6.975], [-5.112, -4.691, 6.994], [-2.542, -0.275, 7.067], [-2.545, -5.194, 7.136], [-2.571, -2.486, 7.584], [-4.999, 3.87, 7.67], [-5.206, 0.157, 8.118], [-2.385, -5.667, 8.463], [-7.199, -1.755, 9.639], [-5.782, 2.255, 9.819], [-3.426, 1.915, 9.707], [-4.844, -1.994, 9.78], [-3.352, -4.268, 9.903], [-2.312, -0.6, 10.051], [-5.307, 0.161, 11.737], [-4.061, 3.96, 11.637], [-1.723, -2.665, 11.89], [-2.997, -6.452, 11.764], [-4.077, -2.214, 12.117], [-2.766, 1.629, 12.059], [-3.354, -4.407, 13.646], [-2.031, -0.547, 13.642], [-5.158, 2.205, 13.667], [-6.525, -1.638, 13.623], [-4.044, -2.182, 15.153], [-2.777, 1.658, 15.126], [-1.691, -2.642, 15.49], [-2.973, -6.465, 15.511], [-4.087, 4.003, 15.639], [-5.367, 0.165, 15.62], [-3.447, -4.318, 17.276], [-2.166, -0.491, 17.222], [-4.938, -1.99, 17.396], [-3.625, 1.829, 17.398], [-7.31, -1.545, 17.959], [-5.982, 2.312, 17.869], [-3.852, 3.855, 19.284], [-5.09, 0.112, 19.273], [-3.329, -2.224, 19.24], [-2.144, 1.389, 19.315]]}, "structure_relaxed_in_r2scan": {"lattice_angstrom": [[-5.11, 5.11, 0.0], [-2.555, -7.665, 0.0], [-0.767, 1.858, 34.555]], "species": ["Si", "Si", "Si", "Lu", "Si", "Lu", "Lu", "Lu", "Si", "Si", "N", "N", "N", "N", "B", "B", "B", "B", "B", "B", "B", "B", "N", "N", "N", "N", "N", "N", "N", "N", "B", "B", "B", "B", "B", "B", "B", "B", "N", "N", "N", "N", "N", "N", "N", "N", "B", "B", "B", "B", "B", "B", "B", "B", "N", "N", "N", "N", "N", "N", "N", "N", "B", "B", "B", "B", "B", "B", "B", "B", "N", "N", "N", "N", "N", "N", "N", "N", "B", "B", "B", "B", "B", "B", "B", "B", "N", "N", "N", "N", "N", "N", "N", "N", "B", "B", "B", "B", "B", "B", "B", "B", "N", "N", "N", "N", "N", "N", "N", "N", "B", "B", "B", "B", "B", "B", "B", "B", "N", "N", "N", "N", "N", "N", "N", "N", "B", "B", "B", "B", "B", "B", "B", "B", "N", "N", "N", "N", "N", "N", "N", "N", "B", "B", "B", "B", "B", "B", "B", "B", "N", "N", "N", "N", "N", "N", "N", "N", "B", "B", "B", "B", "Si", "Lu", "Lu", "N", "Si", "Si", "Si", "Si", "Lu", "Lu", "Lu", "Lu", "Si", "Si", "Si", "Si", "Lu", "Lu", "Si", "Si", "Si", "Si", "Si", "Si", "Lu", "Lu", "Lu", "Lu", "Si", "Si", "Si", "Si", "Lu", "Lu", "Si", "Si"], "cartesian_positions_angstrom": [[-3.778, 4.202, -13.406], [-4.953, 0.398, -13.406], [-4.032, -3.891, -13.274], [-2.649, -6.284, -13.413], [-2.721, -0.382, -12.906], [-1.495, -3.209, -11.648], [-3.321, 2.209, -11.443], [-5.068, -1.839, -11.284], [-2.621, -0.718, -10.4], [-2.415, -5.854, -10.472], [-5.108, 1.43, -10.022], [-2.536, -4.014, -9.937], [-5.18, -3.792, -9.998], [-2.613, 1.002, -9.86], [-6.352, 1.284, -9.095], [-3.834, -3.871, -9.121], [-1.337, 1.252, -9.087], [-3.904, 1.253, -9.068], [-6.058, -1.24, -8.998], [-4.113, -1.26, -8.938], [-1.447, -1.278, -8.904], [-6.09, -3.81, -8.898], [-1.29, -2.537, -8.15], [-3.855, -5.136, -8.153], [-3.836, -2.573, -8.137], [-1.238, -0.019, -8.137], [-3.829, 2.574, -8.141], [-6.372, -2.553, -8.141], [-6.339, 0.018, -8.118], [-3.89, 0.017, -8.072], [-2.547, -5.12, -7.263], [-2.582, -2.562, -7.227], [-5.106, 2.575, -7.229], [-7.648, -2.553, -7.227], [-2.588, 0.004, -7.211], [-5.087, -5.127, -7.22], [-5.082, -2.575, -7.194], [-5.123, 0.026, -7.179], [-2.561, -1.276, -6.325], [-2.55, -6.388, -6.334], [-2.552, -3.839, -6.333], [-5.103, 3.837, -6.326], [-2.557, 1.275, -6.319], [-5.105, -3.848, -6.309], [-5.114, -1.284, -6.305], [-5.112, 1.304, -6.306], [-1.278, -1.276, -5.419], [-3.827, -6.388, -5.42], [-6.386, -3.834, -5.409], [-1.278, -3.826, -5.413], [-3.825, -3.836, -5.416], [-3.836, -1.282, -5.41], [-6.388, -1.282, -5.414], [-3.836, 1.284, -5.407], [-1.28, -0.0, -4.52], [-6.388, -0.001, -4.516], [-1.28, -2.55, -4.514], [-6.391, -2.557, -4.512], [-3.833, -0.001, -4.517], [-3.83, -2.556, -4.512], [-3.828, -5.11, -4.518], [-3.83, 2.557, -4.512], [-2.553, -5.111, -3.612], [-2.555, -2.554, -3.609], [-2.557, 0.001, -3.611], [-5.11, -2.556, -3.61], [-5.109, 0.001, -3.612], [-5.11, 2.556, -3.609], [-0.003, -0.001, -3.611], [-5.108, -5.11, -3.61], [-2.555, -3.832, -2.71], [-2.555, -1.278, -2.71], [-2.555, 1.278, -2.71], [-5.11, -1.278, -2.71], [-5.11, 1.278, -2.71], [-5.11, 3.832, -2.71], [-2.555, -6.387, -2.71], [-5.11, -3.832, -2.71], [-6.387, -1.278, -1.807], [-1.278, -3.832, -1.807], [-1.278, -1.278, -1.807], [-3.832, -3.832, -1.807], [-3.832, -1.278, -1.807], [-3.832, 1.278, -1.807], [-6.387, -3.832, -1.807], [-1.278, 1.278, -1.807], [-6.387, 0.0, -0.903], [-1.278, -2.555, -0.903], [-1.278, 0.0, -0.903], [-3.832, -2.555, -0.903], [-3.832, 0.0, -0.903], [-3.832, 2.555, -0.903], [-6.387, -2.555, -0.903], [-3.832, -5.11, -0.903], [-5.11, -2.555, 0.0], [-5.11, 0.0, 0.0], [-5.11, 2.555, 0.0], [-2.555, -5.11, 0.0], [-2.555, -2.555, 0.0], [-2.555, 0.0, 0.0], [-5.11, -5.11, 0.0], [0.0, 0.0, 0.0], [-5.11, -1.278, 0.903], [-5.11, 1.278, 0.903], [-5.11, 3.832, 0.903], [-2.555, -3.832, 0.903], [-2.555, -1.278, 0.903], [-2.555, 1.278, 0.903], [-5.11, -3.832, 0.903], [-2.555, -6.387, 0.903], [-3.832, -3.832, 1.807], [-3.832, -1.278, 1.807], [-3.832, 1.278, 1.807], [-6.387, -1.278, 1.807], [-1.278, -3.832, 1.807], [-1.278, -1.278, 1.807], [-1.278, 1.278, 1.807], [-6.387, -3.832, 1.807], [-3.832, -2.555, 2.71], [-3.832, 0.0, 2.71], [-3.832, 2.555, 2.71], [-6.387, 0.0, 2.71], [-1.278, -2.555, 2.71], [-1.278, 0.0, 2.71], [-3.832, -5.11, 2.71], [-6.387, -2.555, 2.71], [-2.556, -5.116, 3.62], [-2.56, -2.557, 3.608], [-2.557, 0.001, 3.619], [-5.105, -2.544, 3.605], [-5.108, 0.01, 3.62], [-5.11, 2.546, 3.62], [-0.008, 0.005, 3.616], [-2.547, 2.546, 3.606], [-5.09, -3.834, 4.483], [-5.119, 3.833, 4.506], [-2.552, -3.825, 4.51], [-2.573, -1.288, 4.508], [-5.114, -1.257, 4.514], [-2.547, 1.279, 4.518], [-2.567, -6.399, 4.531], [-5.1, 1.279, 4.534], [-6.379, -3.854, 5.357], [-3.803, -3.851, 5.384], [-1.307, -1.3, 5.417], [-3.861, -1.254, 5.422], [-6.392, -1.268, 5.438], [-1.29, 1.244, 5.454], [-6.368, 1.287, 5.454], [-3.815, 1.293, 5.464], [-6.319, -2.55, 6.282], [-3.758, 2.577, 6.294], [-6.461, 0.017, 6.293], [-3.873, -2.535, 6.329], [-1.325, -0.016, 6.352], [-1.28, -2.553, 6.338], [-3.784, -0.001, 6.344], [-3.825, -5.102, 6.377], [-5.13, -2.988, 6.932], [-5.124, -4.75, 7.15], [-2.552, -0.201, 7.101], [-2.546, -5.163, 7.159], [-2.552, -2.573, 7.568], [-5.015, 3.858, 7.602], [-5.187, 0.041, 8.062], [-2.351, -5.791, 8.438], [-7.109, -1.79, 9.663], [-5.565, 2.138, 9.809], [-3.156, 1.9, 9.162], [-4.79, -2.053, 9.929], [-3.187, -4.263, 9.838], [-2.266, -0.706, 9.951], [-5.319, 0.115, 11.758], [-4.069, 3.903, 11.59], [-1.71, -2.615, 11.835], [-2.907, -6.403, 11.755], [-4.057, -2.21, 12.28], [-2.666, 1.592, 11.557], [-3.202, -4.416, 13.697], [-1.997, -0.476, 13.59], [-5.313, 2.173, 13.647], [-6.606, -1.697, 13.649], [-3.98, -2.202, 15.289], [-2.601, 1.649, 15.21], [-1.654, -2.591, 15.507], [-2.838, -6.483, 15.718], [-4.064, 3.937, 15.587], [-5.294, 0.176, 15.618], [-3.43, -4.292, 17.307], [-2.169, -0.502, 17.28], [-5.116, -1.947, 17.453], [-3.548, 1.852, 17.408], [-7.795, -1.373, 18.88], [-5.874, 2.282, 17.701], [-3.926, 3.863, 19.396], [-5.135, 0.141, 19.398], [-3.551, -2.3, 19.294], [-2.423, 1.402, 19.457]]}}], "notes_on_the_results": {"notes": ["the relaxation of cell 1 stopped before it had settled, so those values aren't a fully relaxed interface's", "the search could add or remove atoms at the chemical potentials given, as if from a reservoir, and the interface energy includes what that gained; had the two crystals been their only source, with pure elements left over, the same cells would give 3.36 J/m², or less if those elements reacted in turn"]}, "run_times": ["structure search with the learned potential PET-MAD (198 atoms): 1,098 s on 16 vCPUs (AMD EPYC).", "r²SCAN relaxation in our DFT code (198 atoms): 1,135 s on 16 vCPUs (Intel Xeon).", "r²SCAN single point in our DFT code (198 atoms): 286 s on 16 vCPUs (AMD EPYC)."]}